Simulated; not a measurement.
{"material": "amorphous SiO₂/largely crystalline HfO₂ with an oxide layer of 50% Gd and 50% Ta", "family": "dipole layers between amorphous silica and largely crystalline hafnia", "design": {"dopant": "Gd", "codopant": "Ta", "share": 50}, "added_cations_1e14_per_cm2": {"Gd": 3.63, "Ta": 3.63}, "method": "Learned potentials made this structure. NEP89 quenched the two films, and PET-MAD relaxed them, and then, with every mass set to 25 u, melted the middle of the stack at 5000 K, held it at 3200 K for 4.5 ps, cooled it to 1400 K in 9 ps and then to 100 K, and relaxed it. r²SCAN in VASP at 420 eV (PAW, Γ point, dipole correction) then relaxed it for up to 12 steps, towards 0.12 eV/Å. Atoms tagged 0 stayed where the potentials put them, and those tagged 2 moved as one body. A threshold shift is the vacuum step of a blank, which is the same stack with a layer of HfO₂, less this stack's. The learned potential is poor for open 4f shells, so it melted Y in place of Gd, and only the DFT relaxation tells the two apart. There Gd is trivalent, with its 4f electrons held in the core, so their levels are left out of the gap. Our DFT code has no PAW file of Eu, Gd or Yb with 4f in the core, so VASP calculated these cells. The undoped ones are our DFT code's.", "check_against_measurements": "This method missed its check: for six elements, differences between mean shifts were 0.32 V off, where 0.25 was allowed and predicting no change gives 0.44. That supports a large change's direction, and not its size. The other quantities are unchecked. Measured with Gd alone, in other stacks: about −0.35 V from a cap of unknown dose, though +0.11 V without the gate's silicon overlayer (Caraveo-Frescas et al., Applied Physics Letters, 2012).", "limits": "There is no silicon channel, gate metal or fixed charge, and the layer was put at the interface by hand. The potentials have no explicit long-range electrostatics. PET-MAD's energies favour large dipoles more than r²SCAN's do, so it probably exaggerates differences between layers. The slab's free faces can set its gap. The melt's height is fixed by an assumed volume for each oxide, which the added thickness mostly repeats.", "note": "This is one small glass. Its step scatters from glass to glass by 0.6 to 1.2 V, depending on the layer, so only the mean of many is a prediction. A state's shares are of its weight inside VASP's PAW spheres, and another division would give other shares.", "zero_of_the_shifts": "The blank only adds HfO₂ to HfO₂, which should shift nothing, yet its vacuum step lies 0.26 ± 0.05 V from that of the stack with no layer, for an unknown cause. So the zero of these shifts is unsure by about that much, and those from the blank were mostly more negative than the measured ones. This layer's mean shift is negative from the blank and positive from the stack with no layer, so the calculation doesn't show which way it moves a threshold.", "threshold_shift_of_all_cells_V": {"mean": -0.164, "standard_error": 0.07, "cells": 128, "mean_from_the_stack_with_no_layer": 0.1}, "r2SCAN": {"vacuum_step_hafnia_less_silica_eV": -2.095, "slab_gap_eV": 4.0, "highest_filled_state_shares": {"O": 0.98, "Si": 0.0, "Hf": 0.0, "Ta": 0.0, "Gd": 0.02}, "lowest_empty_state_shares": {"O": 0.15, "Si": 0.0, "Hf": 0.85, "Ta": 0.0, "Gd": 0.0}, "threshold_shift_V": 1.145, "largest_force_left_eV_per_angstrom": 0.263, "dopants": {"Gd": {"effective_coordination_number": 5.89, "oxygen_bond_angstrom": 2.319, "share_of_its_oxygens_on_Si": 0.28, "share_of_its_oxygens_on_Hf": 0.68}, "Ta": {"effective_coordination_number": 4.8, "oxygen_bond_angstrom": 1.92, "share_of_its_oxygens_on_Si": 0.35, "share_of_its_oxygens_on_Hf": 0.35}}, "Si_O_Si_bridges": 41, "oxygens_on_one_Si": 14, "O_O_bonds": 0}, "structure_from_the_learned_potentials": {"cell_angstrom": [10.5, 10.5, 29.0], "elements": "O O O O Si O O Si O O O Si O O Si O O Si O O O O O O O O O O Si O Si O Si O O Si O Si O O O O Si O Si O O Si O O Si Si Si O O Si O O O O O Si Si O Si Si O Si Si Si O O O O O O O O O O Hf Hf Hf Hf Hf O Hf O O Hf Hf O O O O O O O O Hf O O O Hf Hf O Hf O O Hf Hf O Hf O O Hf O O O O O O Hf O O Hf Hf Hf O O Hf Hf Hf O Hf O O O O O O O O O O O O O Ta O Gd O Gd O O Gd O Ta Ta Ta O O O O O O O Gd", "tags": "010000101011000010001100101101100111011101101010101010001111111000110110212121212221211122121222221122121221111222212111122112112111222211111221111111111111111111111111", "positions_angstrom": [[1.927, 1.31, 7.506], [8.428, 9.976, 12.508], [3.949, 4.829, 5.735], [0.362, 1.265, 5.386], [1.901, 1.433, 5.874], [4.692, 8.739, 5.251], [7.818, 6.297, 12.13], [2.369, 4.428, 5.865], [10.346, 6.133, 11.723], [0.579, 6.617, 7.309], [4.379, 7.374, 14.666], [6.779, 5.025, 12.014], [9.398, 4.539, 7.086], [5.057, 4.369, 7.936], [8.849, 8.543, 5.931], [2.846, 0.21, 5.359], [0.669, 10.067, 12.14], [0.757, 1.27, 8.623], [10.086, 7.746, 5.21], [2.122, 8.178, 5.73], [1.969, 2.183, 14.782], [6.8, 2.866, 15.863], [7.41, 8.107, 5.298], [7.438, 3.297, 8.312], [5.312, 2.548, 9.81], [5.612, 6.641, 6.545], [4.755, 8.021, 9.55], [2.528, 8.813, 10.732], [5.364, 5.053, 6.505], [8.74, 6.64, 9.59], [9.933, 2.65, 10.801], [6.166, 9.104, 7.369], [8.04, 3.655, 6.834], [0.485, 2.581, 9.551], [0.414, 5.223, 9.395], [9.089, 8.193, 9.155], [9.86, 1.13, 7.818], [2.724, 3.47, 15.336], [4.276, 1.11, 11.824], [9.061, 4.057, 10.645], [2.357, 2.89, 5.312], [1.225, 0.138, 9.605], [8.583, 9.106, 13.847], [6.804, 4.389, 6.024], [9.262, 6.446, 12.859], [1.598, 4.3, 7.321], [3.456, 6.671, 11.676], [5.981, 8.136, 6.062], [6.616, 0.619, 11.25], [1.528, 5.65, 5.11], [5.247, 1.114, 10.521], [9.491, 1.085, 6.231], [6.078, 3.783, 9.123], [8.904, 10.156, 5.779], [3.611, 9.394, 7.557], [0.962, 7.053, 5.792], [0.114, 2.63, 12.238], [0.015, 8.473, 9.894], [8.124, 9.343, 9.874], [4.869, 8.828, 12.085], [6.418, 4.722, 10.442], [8.1, 0.027, 11.008], [3.925, 8.085, 10.973], [8.875, 8.168, 7.505], [4.966, 9.235, 8.448], [0.256, 5.11, 7.824], [5.47, 5.517, 12.813], [9.687, 5.542, 10.36], [3.306, 9.262, 5.958], [1.06, 9.48, 10.703], [5.015, 0.084, 9.317], [8.444, 2.309, 6.011], [2.536, 6.52, 23.828], [0.863, 0.274, 18.029], [2.532, 1.27, 23.83], [7.728, 4.981, 18.307], [6.034, 8.96, 23.886], [9.344, 2.608, 19.97], [4.281, 1.31, 21.876], [0.936, 3.05, 18.58], [9.535, 5.149, 22.356], [4.284, 2.563, 23.46], [0.786, 7.812, 23.458], [9.508, 3.892, 18.318], [7.783, 7.813, 23.458], [6.199, 2.47, 19.132], [0.556, 6.673, 19.749], [9.527, 0.048, 20.051], [7.784, 1.313, 21.875], [0.785, 2.562, 23.459], [0.581, 1.402, 19.715], [2.535, 8.96, 23.89], [6.015, 8.004, 16.998], [0.786, 4.034, 22.07], [0.78, 1.311, 21.874], [2.535, 3.711, 23.888], [9.533, 6.517, 23.828], [7.782, 6.562, 21.873], [0.928, 8.346, 16.04], [2.573, 9.702, 18.404], [6.033, 6.519, 23.828], [9.535, 3.708, 23.881], [7.204, 8.302, 14.239], [2.537, 10.399, 22.361], [7.758, 6.344, 19.77], [6.034, 1.27, 23.83], [6.034, 5.149, 22.357], [6.775, 5.364, 15.596], [5.956, 5.307, 20.283], [4.425, 6.573, 19.753], [4.476, 1.596, 19.794], [7.784, 9.285, 22.07], [6.034, 10.399, 22.36], [9.535, 8.957, 23.881], [6.035, 3.711, 23.885], [7.872, 1.286, 19.476], [4.282, 6.56, 21.871], [1.747, 4.559, 16.104], [0.55, 5.574, 18.062], [2.498, 0.433, 20.159], [4.208, 5.591, 18.028], [4.284, 4.033, 22.071], [4.284, 7.811, 23.458], [6.306, 7.734, 19.621], [8.601, 2.049, 17.664], [7.785, 2.563, 23.459], [4.794, 10.373, 13.28], [7.656, 0.991, 15.911], [4.284, 9.283, 22.071], [3.436, 8.902, 16.753], [2.468, 4.381, 18.098], [5.745, 9.326, 18.534], [9.536, 10.398, 22.358], [0.788, 9.285, 22.072], [2.535, 5.148, 22.358], [7.784, 4.035, 22.069], [3.945, 8.478, 19.341], [1.216, 8.296, 18.86], [6.135, 0.074, 20.197], [9.239, 7.659, 19.285], [4.364, 0.356, 18.224], [9.535, 1.266, 23.831], [0.783, 6.56, 21.874], [8.781, 7.384, 16.472], [3.744, 3.304, 16.629], [9.325, 5.421, 14.11], [7.504, 10.291, 17.78], [8.926, 2.117, 14.672], [2.638, 8.381, 15.177], [2.468, 5.687, 20.052], [0.223, 6.124, 15.763], [8.998, 1.304, 10.631], [9.826, 9.128, 17.758], [3.518, 3.174, 19.31], [2.005, 6.724, 14.259], [0.44, 1.156, 13.65], [3.416, 4.33, 14.111], [8.136, 3.846, 14.836], [3.779, 6.058, 13.447], [7.08, 7.198, 15.779], [9.554, 5.264, 20.237], [6.166, 0.367, 14.695], [9.054, 10.056, 15.095], [7.397, 3.886, 13.02], [3.012, 9.88, 14.104], [9.359, 4.294, 16.281], [9.615, 7.877, 13.544], [5.769, 4.016, 17.544]]}, "structure_after_r2SCAN": {"cell_angstrom": [10.5, 10.5, 29.0], "elements": "O O O O Si O O Si O O O Si O O Si O O Si O O O O O O O O O O Si O Si O Si O O Si O Si O O O O Si O Si O O Si O O Si Si Si O O Si O O O O O Si Si O Si Si O Si Si Si O O O O O O O O O O Hf Hf Hf Hf Hf O Hf O O Hf Hf O O O O O O O O Hf O O O Hf Hf O Hf O O Hf Hf O Hf O O Hf O O O O O O Hf O O Hf Hf Hf O O Hf Hf Hf O Hf O O O O O O O O O O O O O Ta O Gd O Gd O O Gd O Ta Ta Ta O O O O O O O Gd", "tags": "010000101011000010001100101101100111011101101010101010001111111000110110212121212221211122121222221122121221111222212111122112112111222211111221111111111111111111111111", "positions_angstrom": [[1.927, 1.31, 7.506], [8.427, 9.901, 12.524], [3.949, 4.829, 5.735], [0.362, 1.265, 5.386], [1.901, 1.433, 5.874], [4.692, 8.739, 5.251], [7.649, 6.181, 12.076], [2.369, 4.428, 5.865], [10.225, 6.05, 11.67], [0.579, 6.617, 7.309], [4.264, 6.946, 14.522], [6.658, 4.883, 11.893], [9.398, 4.539, 7.086], [5.057, 4.369, 7.936], [8.849, 8.543, 5.931], [2.846, 0.21, 5.359], [0.592, 9.876, 12.013], [0.757, 1.27, 8.623], [10.086, 7.746, 5.21], [2.122, 8.178, 5.73], [1.868, 1.742, 14.523], [6.532, 2.587, 15.666], [7.41, 8.107, 5.298], [7.438, 3.297, 8.312], [5.361, 2.505, 9.836], [5.612, 6.641, 6.545], [4.761, 7.959, 9.471], [2.491, 8.683, 10.602], [5.364, 5.053, 6.505], [8.666, 6.574, 9.537], [9.836, 2.588, 10.784], [6.166, 9.104, 7.369], [8.04, 3.655, 6.834], [0.46, 2.532, 9.598], [0.392, 5.188, 9.393], [9.036, 8.131, 9.132], [9.86, 1.13, 7.818], [2.487, 3.12, 15.01], [4.148, 1.029, 11.746], [8.98, 3.989, 10.564], [2.357, 2.89, 5.312], [1.195, 0.077, 9.547], [8.396, 8.895, 13.781], [6.804, 4.389, 6.024], [9.1, 6.27, 12.778], [1.598, 4.3, 7.321], [3.365, 6.468, 11.446], [5.981, 8.136, 6.062], [6.529, 0.491, 11.306], [1.528, 5.65, 5.11], [5.21, 1.075, 10.526], [9.491, 1.085, 6.231], [6.057, 3.743, 9.081], [8.904, 10.156, 5.779], [3.611, 9.394, 7.557], [0.962, 7.053, 5.792], [-0.03, 2.562, 12.24], [-0.005, 8.362, 9.784], [8.087, 9.256, 9.907], [4.753, 8.638, 12.009], [6.347, 4.757, 10.315], [8.031, -0.052, 11.025], [3.865, 7.918, 10.844], [8.875, 8.168, 7.505], [4.966, 9.235, 8.448], [0.256, 5.11, 7.824], [5.307, 5.255, 12.682], [9.61, 5.468, 10.288], [3.306, 9.262, 5.958], [1.032, 9.36, 10.573], [5.021, 0.07, 9.304], [8.444, 2.309, 6.011], [2.112, 6.084, 23.443], [0.486, -0.054, 17.664], [2.108, 0.835, 23.446], [7.398, 4.621, 17.98], [5.61, 8.524, 23.502], [8.961, 2.195, 19.682], [3.857, 0.874, 21.492], [0.594, 2.702, 18.333], [9.11, 4.713, 21.972], [3.86, 2.127, 23.076], [0.361, 7.376, 23.073], [9.16, 3.524, 18.068], [7.359, 7.377, 23.073], [5.84, 2.051, 18.858], [0.157, 6.298, 19.417], [9.127, -0.378, 19.691], [7.359, 0.877, 21.491], [0.36, 2.126, 23.074], [0.176, 1.005, 19.361], [2.11, 8.525, 23.505], [5.841, 7.556, 16.75], [0.362, 3.598, 21.685], [0.356, 0.876, 21.49], [2.11, 3.276, 23.503], [9.109, 6.081, 23.444], [7.357, 6.126, 21.489], [0.953, 8.109, 16.027], [2.134, 9.291, 18.011], [5.608, 6.083, 23.444], [9.11, 3.272, 23.497], [6.969, 8.135, 13.968], [2.112, 9.963, 21.977], [7.331, 5.997, 19.402], [5.61, 0.834, 23.446], [5.61, 4.713, 21.973], [6.55, 5.024, 15.246], [5.529, 4.906, 19.873], [4.0, 6.23, 19.415], [4.086, 1.19, 19.444], [7.36, 8.85, 21.686], [5.61, 9.963, 21.976], [9.11, 8.521, 23.497], [5.61, 3.275, 23.5], [7.456, 0.865, 19.187], [3.858, 6.124, 21.487], [1.433, 4.145, 15.768], [0.247, 5.22, 17.753], [2.074, 0.019, 19.779], [3.741, 5.329, 17.669], [3.86, 3.598, 21.686], [3.86, 7.375, 23.074], [5.845, 7.358, 19.266], [8.295, 1.66, 17.42], [7.36, 2.127, 23.074], [4.584, 10.206, 13.138], [7.362, 0.73, 15.746], [3.86, 8.848, 21.687], [3.512, 8.547, 16.594], [2.116, 4.007, 17.772], [5.224, 8.931, 18.107], [9.112, 9.963, 21.974], [0.364, 8.849, 21.687], [2.11, 4.712, 21.973], [7.359, 3.599, 21.685], [3.488, 8.124, 19.061], [0.788, 7.986, 18.686], [5.665, -0.348, 19.839], [8.833, 7.239, 18.944], [3.902, 0.033, 17.884], [9.11, 0.831, 23.446], [0.359, 6.124, 21.489], [8.514, 7.06, 16.101], [3.487, 3.001, 16.299], [9.131, 5.141, 13.927], [7.034, 9.971, 17.526], [8.61, 1.776, 14.461], [2.6, 8.046, 15.028], [2.062, 5.263, 19.732], [0.014, 5.851, 15.55], [8.899, 1.24, 10.621], [9.357, 8.851, 17.5], [3.285, 2.845, 18.892], [1.845, 6.491, 14.045], [0.158, 0.895, 13.509], [3.118, 3.987, 13.756], [7.886, 3.549, 14.626], [3.574, 5.739, 13.197], [6.803, 6.864, 15.401], [9.15, 4.872, 19.88], [5.878, 0.097, 14.568], [8.797, 9.735, 15.124], [7.246, 3.644, 12.769], [2.876, 9.553, 13.975], [9.127, 3.946, 16.058], [9.456, 7.676, 13.52], [5.378, 3.68, 17.374]]}, "run_times": ["melt and quench of 2 cells with the learned potential PET-MAD, 64 runs (168 atoms): 2,312 to 5,656 s each on 4 vCPUs (AMD EPYC, Intel Xeon).", "r²SCAN relaxation in VASP, 128 runs (168 atoms): 1,260 to 5,704 s each on 16 vCPUs (AMD EPYC, Intel Xeon).", "HSE06 single point in VASP, 4 runs (168 atoms): 2,047 to 4,325 s each on 16 vCPUs (AMD EPYC)."]}